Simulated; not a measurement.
{"formula": "CeZn5", "space_group": "P6/mmm", "property": "a calculation that gave no result", "of": {"calculation": "magnetocrystalline anisotropy", "settings": {"functional": "r2SCAN", "self-consistent": false}}, "method": {"name": "magnetocrystalline anisotropy, for the crystal as relaxed in r²SCAN", "program": "dft"}, "notes": ["The remaining notes are on the crystal's structure and ground state.", "r²SCAN leaves the 4f electron of trivalent Ce at the Fermi level, which can make an insulator a metal. A partly filled 4f shell has several states in r²SCAN, and a calculation can end in one that is up to 0.1 eV per atom above the lowest.", "r²SCAN can give a metal moments that are too large, or that the real one lacks, and can choose the wrong order."], "caution": "The crystal's structure or ground state is in some doubt; see the notes after the results.", "structure": {"cell": {"a": 5.363, "c": 4.201}, "sites": [["Ce", "1a", 0, 0, 0], ["Zn", "2c", "1/3", "2/3", 0], ["Zn", "3g", 0.5, 0, 0.5]], "relaxed_in": "r²SCAN", "starting_structure": "a measured one from the Crystallography Open Database"}, "ground_state": {"method": "r²SCAN", "program": "dft", "energy_above_hull_meV_per_atom": 0, "magnetic_order": "antiferromagnetic", "kind_of_order_is_decided_in_this_method": false}, "notes_on_the_results": {"notes": ["The anisotropy is not settled, since the spins' response to spin–orbit coupling could not be solved.", "The remaining notes are on the crystal's structure and ground state.", "Learned potentials relaxed some other structures of this formula and put them higher, and DFT didn't calculate them, so one may still be lower.", "The magnetic order is undecided, since the states that were compared may fill their orbitals differently."]}, "run_times": {"this_calculation": ["r²SCAN single point with force-theorem magnetic anisotropy, stopped by an error (12 atoms, 216 k-points, spin-polarised): 65 s on 16 vCPUs (AMD EPYC)."]}}